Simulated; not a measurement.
{"formula": "BaPdP2O7", "space_group": "Pnma", "property": "refractive index and optical absorption", "method": {"name": "r²SCAN by independent particles, moved to HSE06's gap, without excitons, local fields, phonons or spin–orbit coupling", "program": "dft", "known_error": "In our tests on 54 crystals with direct gaps over 1.2 eV, it missed the refractive index measured below the gap by 3% on average, while Abbe numbers were about a quarter too high, and absorption near the edge was often only half the measured."}, "notes": ["If this gap lies between the filled and the empty d levels of Pd, excitations within that shell can absorb light far below it.", "The onsets share the error of HSE06's gap. We have no test on such crystals, and in our tests on nine compounds of Pd, Pt or Ir without moments, none an oxide, fluoride or chloride, HSE06 missed the measured gap by 0.3 eV on average, either way.", "Coordinates of k are in the reciprocal axes of the conventional cell.", "The remaining notes are on the crystal's structure and ground state.", "In our tests on compounds of Rh, Ir, Pd, Pt or Au with oxygen or a halogen, the gap in r²SCAN was typically 30 to 50% narrower than HSE06's, which may itself be too wide."], "caution": "Some of these results are doubtful; see the notes after them.", "structure": {"cell": {"a": 13.947, "b": 6.101, "c": 7.549}, "sites": [["Ba", "4c", 0.2389, 0.25, 0.2503], ["Pd", "4a", 0, 0, 0], ["P", "4c", 0.1196, 0.25, 0.7245], ["P", "4c", 0.416, 0.25, 0.817], ["O", "4c", 0.024, 0.25, 0.6046], ["O", "4c", 0.2047, 0.25, 0.6049], ["O", "4c", 0.3452, 0.25, 0.9639], ["O", "8d", 0.0913, 0.5398, 0.2043], ["O", "8d", 0.1161, 0.0419, 0.841]], "relaxed_in": "r²SCAN", "starting_structure": "a calculated one from the Materials Project"}, "values": {"refractive_index_at_long_wavelengths": 1.75, "electronic_permittivity": 3.08, "refractive_index_at_589_nm": 1.79, "refractive_index_at_589_nm_by_polarisation": {"along a": 1.8, "along b": 1.74, "along c": 1.82}, "birefringence_at_long_wavelengths": 0.075, "birefringence_at_589_nm": 0.086, "abbe_number": null, "onset_of_direct_absorption_at_1_per_μm_eV": 4.74, "onset_above_band_gap_eV": 2.01, "onset_of_direct_absorption_at_10_per_μm_eV": 5.46, "direct_absorption_at_589_nm_per_μm": 0, "efficiency_of_an_ideal_solar_cell_0.5_μm_thick_by_direct_absorption_percent": 0.5}, "ground_state": {"method": "r²SCAN", "program": "dft", "energy_above_hull_meV_per_atom": 0, "magnetic_order": "none"}, "notes_on_the_results": {"notes": ["Every transition is moved up by 1.62 eV, which makes the least direct gap 2.74 eV, as in HSE06. That is also its band gap, to within 0.02 eV.", "The transition across r²SCAN's least direct gap, at the zone-boundary point k = (0.5, 0, 0.5), is forbidden or nearly so: its Kane energy 2|p|²/m is under 0.01 eV. The first transition at that point whose mean Kane energy is 1 eV or more lies 2.82 eV higher.", "Direct absorption that is under 1 per μm, but can still matter in a thick piece, begins at the least direct gap of 2.74 eV.", "Some polarisation reaches 1 per μm at 4.13 eV, but from 4.38 to 4.59 eV none does, and only at 5.28 eV do they all. By axis, it is first reached at 4.13 eV along a, 5.17 eV along b and 4.30 eV along c. In between, the strongest absorption falls back to 0.63 per μm, at 4.42 eV.", "Up to 10 eV, the mean ε₂, smoothed by 0.1 eV, has peaks of 4.9 at 5.7 eV, 2.3 at 6.4 eV, 1.3 at 7.4 eV and 1.4 at 8.5 eV.", "The mean index rises by 0.0231 from 656 to 486 nm, for an Abbe number of 34.1, which doesn't count, since the crystal absorbs at or near those wavelengths.", "Sunlight (AM1.5G) offers 3.7 mA/cm² above the band gap of 2.73 eV, of which a film 500 nm thick on a mirror, with no reflection at its front, absorbs 0.2. With only the radiative loss of a perfect absorber with that gap, a film's efficiency would be 0.5%. That is as uncertain as the absorption near the edge.", "The shift exceeds the gap that it corrects, so the strength of the absorption near the edge is uncertain.", "A weaker band lies below the main absorption, and the onset at 1 per μm may be either's."]}, "run_times": {"this_property": ["HSE06 single point with band energies (44 atoms, 30 k-points, bands at 6 k-points): 1.8 min on 32 vCPUs (AMD EPYC).", "r²SCAN single point with independent-particle optics (44 atoms, 24 k-points, 335 bands, k·p interpolation between the k-points): 5.5 min on 4 vCPUs (AMD EPYC).", "r²SCAN single point with independent-particle optics (44 atoms, 24 k-points, 1 k-point for the optics, 97 empty bands): 33 s on 16 vCPUs (AMD EPYC).", "Together these used 87 vCPU-minutes."]}}